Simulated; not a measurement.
{"formula": "SrMnSbF", "space_group": "P4/nmm", "property": "core-level binding energy in X-ray photoemission", "of": {"line": "Mn 2p3/2"}, "method": {"name": "HSE06 without the valence electrons' spin–orbit coupling, with a core electron taken out of one atom in a supercell of 64 atoms, and the valence electrons relaxed (ΔSCF)", "program": "dft", "known_error": "In our tests without moments, this calculation in HSE06 put 15 measured lines of elements past Ti too low by 0.4 to 2.8 eV, so only differences between one element's crystals should be set against measurements."}, "notes": ["The spins were started in the crystal's antiferromagnetic order. The calculated moment on Mn, if it is real, would split the line into a multiplet. The hole's spin is lined up with it in the cheaper way, and only that one energy is given. Whether the hole leaves its atom in the same spin state isn't checked.", "Counted from the valence band's top, an energy tells as much of that top as of the atom's charge, and a spectrum that is counted from the Fermi level would lie higher.", "If the valence band's top is mainly of the p states of Sb, spin–orbit coupling would raise it, and the energy with it, by tenths of an eV.", "The energies are the calculation's own, with no measured line to set their scale. In the supercell, the DFT code's search for a lower state of the electrons was off. Satellites, vibrations and surfaces are left out.", "The remaining notes are on the crystal's structure and ground state.", "r²SCAN can choose the wrong magnetic order, or give one to a crystal that really has none."], "caution": "The crystal's structure or ground state is in some doubt; see the notes after the results.", "values": {"binding_energy_from_the_valence_band_top_eV": 638.08, "counted_from": "the valence band's top"}, "structure": {"origin_choice": 2, "cell": {"a": 4.319, "c": 9.483}, "sites": [["Sr", "2c", 0.25, 0.25, 0.3639], ["Mn", "2a", 0.75, 0.25, 0], ["Sb", "2c", 0.25, 0.25, 0.8222], ["F", "2b", 0.75, 0.25, 0.5]], "relaxed_in": "r²SCAN", "starting_structure": "a calculated one from the Materials Project"}, "ground_state": {"method": "r²SCAN", "program": "dft", "energy_above_hull_meV_per_atom": 0, "magnetic_order": "antiferromagnetic"}, "notes_on_the_results": {"notes": ["The same calculation in plain r²SCAN gives 641.73 eV. Part of that difference is the core's own, and alike in all of the element's crystals.", "The hole leaves the supercell charged. The DFT code adds 0.25 eV for its periodic images, with the electrons' permittivity of 5.4 to 8.8 that it gives in PBEsol+U.", "The remaining notes are on the crystal's structure and ground state.", "Without a U, the gap in r²SCAN of a compound with moments on an open d shell can be several times too narrow."]}, "run_times": {"this_property": ["HSE06 single point (8 atoms, 64 k-points, spin-polarised): 41 s on 16 vCPUs (AMD EPYC).", "PBEsol+U DFPT permittivity and Born charges with their ground state (8 atoms, 192 k-points, 1,176-point k-mesh for the field's response in a reduced basis, 2,048-point k-mesh for the sum of the electric susceptibility, spin-polarised): 1.9 min on 16 vCPUs (AMD EPYC).", "pydefect, image-charge correction: 3 s on 4 vCPUs (AMD EPYC).", "HSE06 ΔSCF core-level binding energy from a ground state and a core-hole run (64 atoms, 2×2×2 k-mesh, spin-polarised): 57 min on 32 vCPUs (Intel Xeon).", "r²SCAN single point (8 atoms, 64 k-points, spin-polarised): 10 s on 4 vCPUs (AMD EPYC).", "r²SCAN ΔSCF core-level binding energy from a ground state and a core-hole run (64 atoms, 2×2×2 k-mesh, spin-polarised): 3.1 min on 16 vCPUs (AMD EPYC).", "Together these used 32 vCPU-hours."]}}